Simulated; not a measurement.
{"material": "amorphous SiO₂/largely crystalline HfO₂ with an oxide layer of 50% Ac and 50% Ge", "family": "dipole layers between amorphous silica and largely crystalline hafnia", "design": {"dopant": "Ge", "codopant": "Ac", "share": 50}, "added_cations_1e14_per_cm2": {"Ac": 3.63, "Ge": 3.63}, "method": "Learned potentials made this structure. NEP89 quenched the two films, and PET-MAD relaxed them, and then, with every mass set to 25 u, melted the middle of the stack at 5000 K, held it at 3200 K for 4.5 ps, cooled it to 1400 K in 9 ps and then to 100 K, and relaxed it. r²SCAN at 500 eV (PAW, Γ point, dipole correction) then relaxed it for up to 12 steps, towards 0.12 eV/Å. Atoms tagged 0 stayed where the potentials put them, and those tagged 2 moved as one body. The undoped stacks' and crystalline oxides' values were calculated beforehand in the DFT code, with the same PAW files. A threshold shift is the vacuum step of a blank, which is the same stack with a layer of HfO₂, less this stack's.", "check_against_measurements": "This method missed its check: for six elements, differences between mean shifts were 0.32 V off, where 0.25 was allowed and predicting no change gives 0.44. That supports a large change's direction, and not its size. The other quantities are unchecked. No measured shift was compared for Ac. No measured shift was compared for Ge.", "limits": "There is no silicon channel, gate metal or fixed charge, and the layer was put at the interface by hand. The potentials have no explicit long-range electrostatics. PET-MAD's energies favour large dipoles more than r²SCAN's do, so it probably exaggerates differences between layers. The slab's free faces can set its gap. The melt's height is fixed by an assumed volume for each oxide, which the added thickness mostly repeats.", "note": "This is one small glass. Its step scatters from glass to glass by 0.6 to 1.2 V, depending on the layer, so only the mean of many is a prediction. A state's shares are as the DFT code divides it among the atoms, and another division would give other shares.", "zero_of_the_shifts": "The blank only adds HfO₂ to HfO₂, which should shift nothing, yet its vacuum step lies 0.26 ± 0.05 V from that of the stack with no layer, for an unknown cause. So the zero of these shifts is unsure by about that much, and those from the blank were mostly more negative than the measured ones.", "threshold_shift_of_all_cells_V": {"mean": -0.442, "standard_error": 0.082, "cells": 124, "mean_from_the_stack_with_no_layer": -0.177}, "r2SCAN": {"vacuum_step_hafnia_less_silica_eV": -1.318, "slab_gap_eV": 4.106, "highest_filled_state_shares": {"Si": 0.0, "O": 0.95, "Hf": 0.05, "Ge": 0.0, "Ac": 0.0}, "lowest_empty_state_shares": {"Si": 0.08, "O": 0.58, "Hf": 0.1, "Ge": 0.2, "Ac": 0.03}, "threshold_shift_V": -0.375, "largest_force_left_eV_per_angstrom": 0.082, "dopants": {"Ac": {"effective_coordination_number": 6.08, "oxygen_bond_angstrom": 2.58, "share_of_its_oxygens_on_Si": 0.36, "share_of_its_oxygens_on_Hf": 0.86}, "Ge": {"effective_coordination_number": 4.39, "oxygen_bond_angstrom": 1.788, "share_of_its_oxygens_on_Si": 0.35, "share_of_its_oxygens_on_Hf": 0.59}}, "Si_O_Si_bridges": 39, "oxygens_on_one_Si": 18, "O_O_bonds": 0}, "structure_from_the_learned_potentials": {"cell_angstrom": [10.5, 10.5, 30.0], "elements": "Si O O O O O Si O O O O O Si Si O Si O O O Si O O O Si O Si Si Si O O Si Si O Si Si Si O O O Si Si O Si O O Si O O O O O Si O Si O O O O Si O Si O Si O O O O O O O O O O O O O O O Hf Hf O O O O O Hf Hf Hf Hf O O O O O O O Hf O Hf Hf O Hf O Hf Hf O O O O O Hf O O O O O O Hf O O O Hf O O Hf Hf O Hf O O Hf O Hf Hf O Hf O O O O O O Hf Hf O O O Ge Ge O O O O O O O Ge O O Ac Ge Ac O Ac O Ac", "tags": "1101111100111111100001001000011101100010000010000010101010100010111001111112221212212121112122112122222122211121121221121211111222122122111222111111111111111111111111", "positions_angstrom": [[6.072, 2.127, 13.815], [1.15, 5.349, 13.054], [5.498, 1.942, 7.951], [6.242, 6.495, 11.012], [3.829, 9.404, 14.061], [3.811, 7.537, 10.359], [2.59, 6.765, 9.594], [5.431, 0.79, 13.148], [8.62, 5.064, 6.852], [3.021, 6.167, 8.158], [8.963, 0.362, 13.313], [9.142, 3.012, 13.377], [5.367, 7.845, 10.77], [8.034, 4.083, 12.879], [8.292, 6.03, 9.327], [3.476, 3.324, 14.147], [8.272, 4.795, 11.489], [2.45, 4.68, 5.949], [6.457, 4.384, 8.18], [3.416, 8.642, 6.413], [3.221, 0.674, 7.591], [10.447, 4.715, 15.285], [1.993, 8.897, 7.208], [6.089, 3.212, 7.129], [0.763, 1.646, 17.641], [8.752, 9.887, 7.474], [2.376, 6.126, 6.643], [6.188, 8.374, 7.963], [5.011, 3.895, 6.126], [3.383, 1.6, 10.01], [1.33, 5.356, 14.652], [8.85, 1.645, 14.225], [9.232, 0.253, 6.174], [8.866, 5.283, 15.423], [3.605, 0.803, 17.174], [0.744, 7.982, 7.735], [3.233, 3.182, 7.944], [9.786, 8.64, 7.646], [1.228, 7.626, 9.289], [7.53, 5.58, 7.968], [8.826, 3.444, 6.753], [0.48, 1.343, 7.792], [0.002, 1.269, 6.232], [3.533, 9.895, 5.382], [2.24, 5.47, 10.487], [3.462, 3.5, 6.345], [7.404, 2.807, 6.281], [4.726, 8.61, 7.346], [8.807, 0.345, 8.793], [3.287, 2.171, 5.438], [8.941, 6.83, 15.913], [3.953, 1.818, 8.493], [4.952, 2.936, 14.67], [2.821, 0.724, 5.985], [2.613, 4.365, 15.142], [9.991, 2.781, 5.825], [1.494, 3.016, 11.667], [9.069, 2.975, 8.295], [7.891, 6.272, 10.878], [6.768, 6.92, 7.545], [9.789, 1.638, 8.852], [0.836, 6.633, 6.805], [5.345, 9.664, 13.445], [7.237, 9.408, 7.3], [5.438, 8.815, 12.077], [0.091, 1.568, 10.239], [6.545, 9.266, 14.473], [3.229, 7.18, 5.732], [1.272, 0.677, 5.471], [6.836, 5.767, 18.634], [2.563, 2.019, 14.086], [6.084, 8.633, 9.552], [1.238, 4.415, 17.63], [8.768, 5.444, 20.927], [0.831, 5.01, 20.438], [10.08, 5.366, 24.569], [2.023, 5.371, 24.608], [7.592, 3.623, 22.8], [2.229, 0.12, 13.803], [0.875, 0.116, 24.189], [3.54, 0.27, 18.731], [10.118, 3.615, 22.611], [2.025, 8.865, 24.608], [5.053, 5.037, 16.822], [4.825, 5.377, 24.55], [4.847, 0.302, 20.433], [3.456, 8.87, 23.073], [2.539, 3.629, 20.547], [3.186, 4.307, 17.363], [7.672, 8.482, 18.047], [4.827, 1.877, 24.551], [3.395, 1.754, 20.996], [10.117, 7.117, 22.612], [4.866, 7.122, 22.591], [3.432, 6.479, 18.16], [8.824, 9.42, 16.108], [8.708, 5.373, 23.096], [8.905, 8.476, 20.864], [8.708, 1.873, 23.095], [0.876, 7.118, 24.19], [7.594, 7.125, 22.8], [6.116, 0.125, 24.183], [4.825, 8.875, 24.547], [3.399, 7.235, 20.189], [0.877, 3.617, 24.19], [2.337, 0.117, 22.79], [4.865, 3.62, 22.595], [0.521, 8.548, 17.191], [3.369, 5.456, 21.021], [5.303, 7.454, 19.498], [6.118, 3.624, 24.183], [1.482, 7.888, 19.933], [9.751, 10.362, 18.7], [7.265, 5.375, 24.613], [9.377, 6.905, 18.763], [2.34, 3.62, 22.793], [10.081, 8.874, 24.567], [6.69, 9.632, 16.555], [9.026, 3.25, 18.651], [2.027, 1.867, 24.608], [1.875, 0.202, 11.887], [6.118, 7.125, 24.18], [0.691, 9.752, 14.618], [3.564, 9.118, 20.947], [7.392, 7.531, 19.814], [10.263, 3.234, 17.083], [8.788, 1.781, 20.908], [3.457, 1.87, 23.076], [7.268, 1.876, 24.618], [7.59, 0.127, 22.801], [9.737, 3.599, 20.491], [7.265, 8.876, 24.614], [3.456, 5.372, 23.075], [7.956, 0.4, 19.561], [2.337, 7.12, 22.788], [8.708, 8.876, 23.094], [0.919, 2.47, 20.294], [3.847, 3.752, 19.098], [7.324, 0.732, 17.661], [4.864, 0.123, 22.594], [10.085, 1.867, 24.564], [10.116, 0.114, 22.609], [10.39, 6.831, 20.512], [0.125, 0.036, 16.659], [2.341, 0.094, 16.352], [7.288, 1.731, 14.823], [3.672, 2.387, 16.93], [9.326, 7.966, 17.308], [5.376, 6.485, 17.875], [9.802, 1.686, 15.562], [5.448, 7.884, 16.765], [6.559, 9.563, 20.194], [8.336, 4.132, 16.383], [3.675, 4.186, 12.779], [8.088, 5.307, 14.003], [1.612, 6.802, 15.163], [2.189, 4.546, 11.9], [4.908, 0.086, 16.515], [6.649, 3.228, 12.778], [6.541, 3.253, 17.924], [1.762, 1.548, 10.786], [1.15, 0.088, 20.234], [8.627, 7.449, 11.661], [2.943, 8.21, 16.351], [6.192, 1.628, 19.82], [9.084, 8.605, 13.64]]}, "structure_after_r2SCAN": {"cell_angstrom": [10.5, 10.5, 30.0], "elements": "Si O O O O O Si O O O O O Si Si O Si O O O Si O O O Si O Si Si Si O O Si Si O Si Si Si O O O Si Si O Si O O Si O O O O O Si O Si O O O O Si O Si O Si O O O O O O O O O O O O O O O Hf Hf O O O O O Hf Hf Hf Hf O O O O O O O Hf O Hf Hf O Hf O Hf Hf O O O O O Hf O O O O O O Hf O O O Hf O O Hf Hf O Hf O O Hf O Hf Hf O Hf O O O O O O Hf Hf O O O Ge Ge O O O O O O O Ge O O Ac Ge Ac O Ac O Ac", "tags": "1101111100111111100001001000011101100010000010000010101010100010111001111112221212212121112122112122222122211121121221121211111222122122111222111111111111111111111111", "positions_angstrom": [[5.95, 2.102, 13.904], [1.023, 5.221, 13.091], [5.498, 1.942, 7.951], [6.196, 6.498, 11.02], [3.741, 9.342, 14.087], [3.803, 7.575, 10.335], [2.587, 6.78, 9.599], [5.314, 0.759, 13.24], [8.62, 5.064, 6.852], [3.021, 6.167, 8.158], [8.81, 0.324, 13.413], [9.022, 2.97, 13.463], [5.352, 7.864, 10.78], [7.916, 4.042, 12.96], [8.255, 5.982, 9.36], [3.359, 3.335, 14.212], [8.15, 4.75, 11.562], [2.45, 4.68, 5.949], [6.457, 4.384, 8.18], [3.416, 8.642, 6.413], [3.221, 0.674, 7.591], [10.338, 4.687, 15.346], [1.993, 8.897, 7.208], [6.089, 3.212, 7.129], [0.682, 1.619, 17.688], [8.752, 9.887, 7.474], [2.376, 6.126, 6.643], [6.188, 8.374, 7.963], [5.011, 3.895, 6.126], [3.393, 1.576, 10.006], [1.209, 5.324, 14.69], [8.717, 1.607, 14.321], [9.232, 0.253, 6.174], [8.756, 5.238, 15.516], [3.547, 0.712, 17.269], [0.744, 7.982, 7.735], [3.233, 3.182, 7.944], [9.786, 8.64, 7.646], [1.225, 7.635, 9.281], [7.53, 5.58, 7.968], [8.826, 3.444, 6.753], [0.48, 1.343, 7.792], [0.002, 1.269, 6.232], [3.533, 9.895, 5.382], [2.218, 5.544, 10.556], [3.462, 3.5, 6.345], [7.404, 2.807, 6.281], [4.726, 8.61, 7.346], [8.807, 0.345, 8.793], [3.287, 2.171, 5.438], [8.833, 6.781, 16.013], [3.953, 1.818, 8.493], [4.821, 2.919, 14.741], [2.821, 0.724, 5.985], [2.512, 4.375, 15.219], [9.991, 2.781, 5.825], [1.494, 3.035, 11.55], [9.069, 2.975, 8.295], [7.841, 6.227, 10.919], [6.768, 6.92, 7.545], [9.789, 1.638, 8.852], [0.836, 6.633, 6.805], [5.26, 9.624, 13.502], [7.237, 9.408, 7.3], [5.4, 8.817, 12.101], [0.103, 1.498, 10.23], [6.441, 9.203, 14.541], [3.229, 7.18, 5.732], [1.272, 0.677, 5.471], [6.761, 5.717, 18.726], [2.429, 2.042, 14.128], [6.085, 8.635, 9.554], [1.131, 4.385, 17.685], [8.749, 5.287, 21.086], [0.788, 4.878, 20.57], [10.082, 5.226, 24.72], [2.025, 5.232, 24.76], [7.593, 3.483, 22.952], [2.176, 0.118, 13.879], [0.877, -0.024, 24.34], [3.51, 0.164, 18.826], [10.119, 3.475, 22.763], [2.026, 8.725, 24.76], [4.922, 4.978, 16.942], [4.826, 5.238, 24.701], [4.791, 0.184, 20.553], [3.457, 8.73, 23.225], [2.492, 3.504, 20.696], [3.077, 4.214, 17.464], [7.618, 8.436, 18.159], [4.828, 1.737, 24.703], [3.377, 1.637, 21.146], [10.119, 6.977, 22.764], [4.868, 6.982, 22.743], [3.333, 6.421, 18.301], [8.748, 9.366, 16.198], [8.71, 5.233, 23.248], [8.862, 8.325, 21.01], [8.709, 1.733, 23.247], [0.877, 6.978, 24.342], [7.595, 6.985, 22.952], [6.118, -0.014, 24.335], [4.826, 8.735, 24.699], [3.331, 7.107, 20.336], [0.878, 3.477, 24.342], [2.339, -0.022, 22.942], [4.866, 3.481, 22.747], [0.446, 8.501, 17.28], [3.349, 5.324, 21.172], [5.233, 7.359, 19.644], [6.119, 3.484, 24.334], [1.411, 7.765, 20.13], [9.676, 10.315, 18.791], [7.266, 5.235, 24.764], [9.322, 6.836, 18.861], [2.341, 3.481, 22.945], [10.082, 8.734, 24.719], [6.603, 9.544, 16.636], [8.963, 3.145, 18.783], [2.028, 1.727, 24.759], [1.9, 0.221, 11.943], [6.119, 6.985, 24.332], [0.626, 9.782, 14.673], [3.541, 8.991, 21.09], [7.324, 7.458, 19.899], [10.156, 3.191, 17.174], [8.784, 1.635, 21.063], [3.458, 1.73, 23.228], [7.269, 1.737, 24.77], [7.591, -0.013, 22.953], [9.708, 3.447, 20.617], [7.266, 8.736, 24.765], [3.457, 5.232, 23.227], [7.883, 0.335, 19.648], [2.338, 6.98, 22.94], [8.709, 8.736, 23.246], [0.89, 2.336, 20.397], [3.72, 3.658, 19.199], [7.194, 0.646, 17.768], [4.866, -0.017, 22.746], [10.086, 1.727, 24.716], [10.117, -0.026, 22.76], [10.31, 6.689, 20.625], [0.053, 0.004, 16.729], [2.271, 0.036, 16.442], [7.156, 1.725, 14.927], [3.628, 2.302, 17.04], [9.254, 7.918, 17.404], [5.27, 6.417, 18.001], [9.665, 1.645, 15.66], [5.373, 7.814, 16.896], [6.523, 9.466, 20.305], [8.25, 4.097, 16.502], [3.586, 4.202, 12.851], [7.957, 5.251, 14.102], [1.45, 6.813, 15.104], [2.135, 4.554, 11.925], [4.814, -0.02, 16.56], [6.531, 3.184, 12.851], [6.438, 3.191, 18.036], [1.773, 1.514, 10.792], [1.058, -0.066, 20.405], [8.598, 7.384, 11.698], [2.844, 8.128, 16.399], [6.144, 1.527, 19.982], [9.027, 8.548, 13.718]]}, "run_times": ["melt and quench of 2 cells with the learned potential PET-MAD, 64 runs (166 atoms): 2,563 to 6,130 s each on 4 vCPUs (AMD EPYC, Intel Xeon).", "r²SCAN relaxation, 128 runs (166 atoms): 280 to 3,673 s each on 16 vCPUs (AMD EPYC, Intel Xeon).", "HSE06 single point, 4 runs (166 atoms): 729 to 1,142 s each on 16 vCPUs (AMD EPYC)."]}